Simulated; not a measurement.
{"formula": "Rb2SrSn2Te4", "space_group": "C2/m", "property": "spin–orbit splittings at the band edges", "method": {"name": "r²SCAN with spin–orbit coupling", "program": "dft", "known_error": "In our tests on 11 semiconductors with no atom heavier than tellurium, r²SCAN's split-off energies were typically 5% under the measured ones (in Carrier and Wei, arXiv:cond-mat/0403409), while its gaps are usually too narrow, and its spin splittings have had only one test against measurement (Sakano et al., arXiv:1205.3005)."}, "notes": ["The bands, and so the gap, were made self-consistent with spin–orbit coupling, with no atom moved.", "The crystal has an inversion, which with time reversal keeps every level twofold, so no band's spins are split.", "Coordinates of k are in the reciprocal axes of the conventional cell.", "The remaining notes are on the crystal's structure and ground state.", "Without spin–orbit coupling, a narrow gap in r²SCAN+rVV10 of a compound of Sb, Te, Hg or Tl can be too wide as well as too narrow."], "values": {"r²SCAN_gap_without_the_coupling_eV": 0.89, "r²SCAN_gap_with_the_coupling_eV": 0.83, "valence_top_at": "near k = (0, 0.06, 0)", "conduction_bottom_at": "Γ", "valence_spin_splitting_meV": 0, "valence_spin_splitting_coefficient_α_eV_Å": 0, "conduction_spin_splitting_meV": 0, "conduction_spin_splitting_coefficient_α_eV_Å": 0}, "structure": {"cell": {"a": 18.611, "b": 4.457, "c": 9.329, "beta": 118.39}, "sites": [["Rb", "4i", 0.1145, 0, 0.5457], ["Sr", "2a", 0, 0, 0], ["Sn", "4i", 0.2962, 0, 0.946], ["Te", "4i", 0.197, 0, 0.2618], ["Te", "4i", 0.4568, 0, 0.2148]], "relaxed_in": "r²SCAN+rVV10", "starting_structure": "a calculated one from the Alexandria database"}, "ground_state": {"method": "r²SCAN+rVV10", "program": "dft", "energy_above_hull_meV_per_atom": 7, "magnetic_order": "none"}, "notes_on_the_results": {"notes": ["Without the coupling, neither edge is a threefold level that lies clear of the other bands, so no split-off energy is given."]}, "run_times": {"this_property": ["r²SCAN single point, 2 runs (9 atoms): 12 s (36 k-points) and 27 s (135 k-points) on 4 vCPUs (Intel Xeon).", "r²SCAN single point with band energies (9 atoms, 64 k-points, bands at 113 k-points): 9 s on 16 vCPUs (AMD EPYC).", "r²SCAN single point with band energies, 3 runs (9 atoms, 64 k-points): from 20 s (bands at 15 k-points) to 25 s (bands at 20 k-points) on 4 vCPUs (Intel Xeon), summing to 67 s.", "r²SCAN+SOC single point with band energies (9 atoms, 48 k-points, with a search for the band edges over many further k-points): 32 s on 16 vCPUs (Intel Xeon).", "Together these used 18 vCPU-minutes."]}}